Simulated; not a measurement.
{"property": "charge levels of a point defect", "host": "wurtzite GaN", "formula": "GaN", "space_group": "P6_3mc", "defect": "Cd on a site of Ga", "symbol": "Cd_Ga", "method": "The defects' values and the gaps are calculated by DFT, and not measured. The main ones are the hybrid HSE06's, with r²SCAN's beside them where those were obtained. The program is the DFT code, a plane-wave PAW code, at 420 eV, with one mean-value k-point in each supercell. In every functional the cell is held at r²SCAN's lattice, and the host's sites and the distances between them are r²SCAN's. At each charge r²SCAN relaxed many starts in the small cell (sites, bonds made or broken, spins and random moves), and the best of those in the main cell. HSE06 then relaxed the best few at the charges that might be stable, with further starts where a carrier might settle on one atom. Charged cells have Kumagai and Oba's correction (Phys. Rev. B 89, 195205), by our own code, with the static permittivity. Band edges are the perfect crystal's in the same functional, a hybrid's from a coarse mesh plus r²SCAN's change to a fine one, and they aren't shifted to the measured gap. As a check of the size, r²SCAN's lowest structures were relaxed again in the large cell. There is no spin–orbit coupling, dispersion term or vibrational energy. Each run's spin is collinear and fixed. Open shells with no net spin were tried only on dangling bonds in a covalent crystal, or where some moments had turned over by themselves. Holes on separate anions were mostly tried only with parallel spins, so their net spin is undecided.", "known_error": "Against 60 measured levels of pairs, most of them in Si and none a deep one in an oxide, this method's HSE06 missed by 0.09 eV on average and by at most 0.42, so close levels or spins may be in the wrong order, and 14 of the 60 came out metastable or at or beyond a band's edge. Against 18 measured binding energies HSE06 missed by 0.21 eV on average and by at most 0.74, nearly always binding too strongly. Other functionals' values weren't checked against measurements. Levels in wide-gap oxides and nitrides are probably less sure, since they move with the share of exact exchange. The large cell moved about 95% of r²SCAN's levels and bindings by 0.09 eV or less, though it tends to move a layered host's further. Searching 61 defects again, with three times the random moves, found a lower state in HSE06 for 5 of them, by 0.2 to 0.5 eV, and at 7 of 183 stable charges.", "definitions": "Each charge has the lowest sites, shape and spin that were found for it, so a level may join states on unlike sites. Levels are thermodynamic. Stable charges, structures and unlabelled values are HSE06's. A level at or just beyond an edge is of a localised state, and may lie inside the real gap, above all where HSE06's is too narrow. Another functional's values are for the same charges, from its own valence band, and may lie outside its own gap. They're left out where no such state was obtained in it, or its lowest isn't counted. A state isn't counted if a carrier has over 30% of its weight spread on the far half of the atoms, so shallow, hydrogen-like levels are missing, and such a donor or acceptor shows as charged across the gap. Nor is one in which the host breaks down at an extreme charge, by joining its anions with more holes than the parts bring or by further atoms leaving their sites, though most that have a milder charge's shape do count, as do most pairs with v_O at +2. Such states weren't searched in full. A state's energy is its cell's less the perfect cell's, with its electrons exchanged at the valence band's top and no reservoir for its atoms. Its nearest atoms are in Å from its middle. An atom's moment is the spin in its share of the cell, which can be a neighbour's dangling bond's. A small v is a vacancy.", "notes_with_values_in_HSE06_unless_they_name_another_method": [], "band_gap_eV": {"HSE06": 3.2, "r2SCAN": 2.35}, "stable_charges_in_HSE06": [0, -1], "charge_transition_levels": [{"transition": "(0/-1)", "above_valence_band_eV": {"HSE06": 0.47, "r2SCAN": 0.24, "r2SCAN_in_the_large_cell": 0.23}, "below_conduction_band_in_HSE06_eV": 2.73}], "states": [{"method": "HSE06", "charge": 1, "stable_for_fermi_levels_eV": null, "net_spin_μB": 2, "structure": "One Cd lies on a 4-fold site of Ga, with 4 N at 2.11 to 2.24 Å. Its largest moments, in μB, are 0.55 on N, 0.49 on N, 0.20 on N and 0.12 on N.", "energy_eV": {"HSE06": -4470.096}, "of_which_Kumagai_Oba_correction_eV": 0.227}, {"method": "HSE06", "charge": 0, "stable_for_fermi_levels_eV": [0.01, 0.47], "net_spin_μB": 1, "structure": "One Cd lies on a 4-fold site of Ga, with 4 N at 2.14 to 2.26 Å. Its largest moments, in μB, are 0.57 on N.", "energy_eV": {"HSE06": -4470.086}, "of_which_Kumagai_Oba_correction_eV": 0, "nearest_atoms": ["Cd 0.00 0.00 0.00", "N -0.07 2.01 -0.74", "N 1.70 -1.07 -0.74", "N -0.07 -0.04 2.14", "N -1.85 -1.06 -0.75"]}, {"method": "HSE06", "charge": -1, "stable_for_fermi_levels_eV": [0.47, 3.2], "net_spin_μB": 0, "structure": "One Cd lies on a 4-fold site of Ga, with 4 N at 2.18 Å.", "energy_eV": {"HSE06": -4469.617}, "of_which_Kumagai_Oba_correction_eV": 0.086, "nearest_atoms": ["Cd 0.00 0.00 0.00", "N -1.78 -1.02 -0.72", "N 0.00 2.05 -0.72", "N 1.78 -1.02 -0.72", "N 0.00 0.00 2.18"]}], "search": {"charges_tried": [-3, -2, -1, 0, 1, 2, 3], "r2SCAN_relaxations_in_the_small_cell": 362, "r2SCAN_relaxations_in_the_main_cell": 14, "HSE06_relaxations": 9}, "host_crystal": {"lattice": "relaxed in r²SCAN", "primitive_cell_Å": ["3.1830 0.0000 0.0000", "-1.5915 2.7566 0.0000", "0.0000 0.0000 5.1833"], "atoms_Å": ["Ga 0.0000 1.8377 0.0001", "Ga 1.5915 0.9189 2.5917", "N 0.0000 1.8377 1.9530", "N 1.5915 0.9189 4.5447"], "static_permittivity_in_r2SCAN_xx_yy_zz": [9.6, 9.6, 10.6], "supercells": {"small": {"atoms": 72, "nearest_image_Å": 9.9}, "main": {"atoms": 156, "nearest_image_Å": 12.6, "matrix": [[3, -1, 1], [-2, -3, 2], [1, -2, -2]], "k_point": [0.23, 0.27, 0.25]}, "large": {"atoms": 312, "nearest_image_Å": 16.4}}}, "run_times": ["search of many r²SCAN relaxations, four at a time, in the small cell, 7 runs (72 atoms): 594 to 1,337 s each on 16 vCPUs (AMD EPYC).", "r²SCAN relaxation, in the main cell, 15 runs: 49 to 203 s each on 8 vCPUs (AMD EPYC).", "HSE06 band edges, in the primitive cell (4 atoms): 11 s on 32 vCPUs (AMD EPYC).", "r²SCAN band edges, in the primitive cell, 2 runs (4 atoms): 6 to 9 s each on 32 vCPUs (AMD EPYC).", "HSE06 relaxation, in the main cell, 10 runs: 6 to 16 s each on one H100.", "r²SCAN relaxation, in the large cell: 58 s on 32 vCPUs (AMD EPYC).", "r²SCAN relaxation, in the large cell, 3 runs: 6 to 10 s each on one H100."]}